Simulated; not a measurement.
{"formula": "Zr2Cu2Si2AsP", "space_group": "P4mm", "property": "surface energy and work function", "of": {"face": "(1 0 1)", "terminations": ["As, with CuSi at 0.60 Å beneath it as cut", "P, with CuSi at 0.57 Å beneath it as cut"]}, "method": {"name": "r²SCAN on a slab", "program": "dft", "known_error": "In our r²SCAN tests, work functions were 0.2 eV too low on average and up to 0.7 (37 faces of 16 crystals), and five elements' mean surface energies within 21% of measurement; compounds' are untested."}, "notes": ["The surface stress is rough: in our test on one face of a metal, it went from 0.8 to 1.9 N/m with the mesh and the thickness.", "The slab's two sides differ, so its energy and stress are their means, and any pair of numbers is in the order of the terminations.", "The slab is bare and stoichiometric. A learned potential (PET-OMat) chose its cut and starting positions, from which r²SCAN relaxed it, with its middle held. A reconstruction may have been missed, and no other thickness was tried."], "values": {"mean_surface_energy_J_per_m2": 1.7, "work_function_eV": [5.01, 5.05], "mean_tensile_surface_stress_averaged_over_directions_N_per_m": 1.6, "outer_atoms_move_out_from_slab_middle_A": [{"As": 0.14}, {"P": -0.04}]}, "structure": {"cell": {"a": 3.614, "c": 9.618}, "sites": [["Zr", "1a", 0, 0, 0], ["Zr", "1b", 0.5, 0.5, 0.4495], ["Cu", "2c", 0.5, 0, 0.7365], ["Si", "2c", 0.5, 0, 0.2252], ["As", "1a", 0, 0, 0.555], ["P", "1b", 0.5, 0.5, 0.8995]], "relaxed_in": "r²SCAN", "starting_structure": "a calculated one from the Open Quantum Materials Database", "slab": {"atoms": 32, "thickness_A": 13.5, "surface_cell": {"a": 3.61, "b": 10.27, "gamma": 90.0}}}, "ground_state": {"method": "r²SCAN", "program": "dft", "energy_above_hull_meV_per_atom": 45, "magnetic_order": "none"}, "notes_on_the_results": {"notes": ["The cut breaks 5.4 Cu–Cu (2.56 Å), 5.4 Si–Si (2.56 Å), 5.4 Zr–As (2.75 Å), 5.4 Zr–Cu (3.11 to 3.30 Å), 5.4 Zr–P (2.73 Å), 5.4 Zr–Si (2.81 to 2.82 Å), 5.4 Zr–Zr (3.61 Å), 2.7 Cu–As (2.51 Å) and 2.7 Cu–P (2.39 Å) bonds per nm², for the two new faces together.", "Another cut of this face gives 1.77 J/m², as the mean of its two sides."]}, "run_times": {"this_property": ["The learned potential PET-OMat, first guess at the structure, which DFT may not use (8 atoms): 9 s on 4 vCPUs (AMD EPYC).", "The learned potential PET-OMat, screening and relaxations of candidate slabs, 3 runs (at most 112 atoms): from 24 s (1 face) to 2.8 min (12 faces) on 16 vCPUs (AMD EPYC), summing to 4.2 min.", "r²SCAN relaxation in a fixed cell, 4 runs (cell with vacuum): from 19 s (16 atoms, 100 k-points, 5 steps) to 4.8 min (64 atoms, 20 k-points, 7 steps) on 16 vCPUs, summing to 6.8 min.", "r²SCAN single point, 4 runs: from 29 s (8 atoms, 1,575 k-points) to 2.0 min (8 atoms, 1,800 k-points) on 4 vCPUs (Intel Xeon), summing to 4.6 min.", "r²SCAN single point, 4 runs: from 39 s (24 atoms, 90 k-points, cell with vacuum) to 2.2 min (64 atoms, 48 k-points, cell with vacuum) on 16 vCPUs, summing to 4.7 min.", "Together these used 4.5 vCPU-hours.", "These runs were for 4 cuts of its faces together."]}}